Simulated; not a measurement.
{"formula": "La2MnC4", "space_group": "Ibam", "property": "orbital make-up of the electronic states", "method": {"name": "r²SCAN, with Löwdin's projections of the states", "program": "our DFT code", "known_error": "In our tests on 61 crystals, our DFT code and VASP agreed within 0.05 eV on a centre and 1 point on a share nine times in ten, but another choice of orbitals often changes a share by 10 to 60% of itself, and typically moves a centre by 0.1 eV, or by 0.3 for an early metal's d and 0.7 for a metal's p."}, "notes": ["Our DFT code projects the states on free atoms' orbitals, made orthogonal by Löwdin's method, and our own script averages over energy, so counts and shares are approximate.", "A shell's centre is the mean energy of the middle 80% of its filled states, over all its element's atoms, and its marks are the means around their 10% and 90% points. Its count includes its share of the bonds, so a formally empty shell has one too.", "Energies are from the Fermi level, and states are counted down to −12 eV, or −17 for La 5d and C 2p. A shell may have gaps between its marks, so its centre is a mean and needn't be a level. Weight in a distant band can pull a mark far out, and the centre too.", "Densities of states are of both spins, and are converged to about 5%, except beside narrow peaks and in dips. Those at the Fermi level are averaged over about 0.1 eV, so beside a steep edge they take in its tail.", "The rest of the states lies in shells that aren't named, such as most elements' outer s, or in no orbital, as between the atoms. Most metals' empty p shells aren't projected on, so their neighbours' counts and shares take in part of that weight.", "The d shell of La is wide enough to take in part of the neighbours' states, so its weight in the filled states and at the Fermi level can be too high.", "The f shell of La is empty in the free atom, so its count is mixed in from other states, and its weight in the filled states and at the Fermi level depends much on the projection.", "The remaining notes are on the crystal's structure and ground state.", "r²SCAN can give a metal moments that are too large, or that the real one lacks, and can choose the wrong order."], "structure": {"cell": {"a": 7.779, "b": 10.439, "c": 5.432}, "sites": [["La", "8j", 0.1624, 0.3539, 0], ["Mn", "4a", 0, 0, 0.25], ["C", "8j", 0.1698, 0.0808, 0], ["C", "8j", 0.1644, 0.6179, 0]], "relaxed_in": "r²SCAN", "starting_structure": "a calculated one from the Open Quantum Materials Database"}, "values": {"filled_shells": {"La 5d": {"electrons_per_atom": 1.9, "centre_eV": -3.12, "lower_mark_eV": -8.9, "upper_mark_eV": -0.5}, "La 4f": {"electrons_per_atom": 0.2, "centre_eV": -2.36, "lower_mark_eV": -6.0, "upper_mark_eV": -0.2}, "Mn 3d": {"electrons_per_atom": 5.6, "centre_eV": -2.71, "lower_mark_eV": -5.6, "upper_mark_eV": -0.7}, "C 2p": {"electrons_per_atom": 3.1, "centre_eV": -4.58, "lower_mark_eV": -9.7, "upper_mark_eV": -1.4}}, "states_at_the_fermi_level_per_eV_per_atom": 0.39, "mean_states_per_eV_per_atom_in_ranges_from_the_fermi_level": {"−1.5 to 0 eV": 0.38, "−0.3 to 0 eV": 0.39, "0 to 0.3 eV": 0.54, "0 to 1.5 eV": 0.44}, "shares_at_the_fermi_level_percent": {"C 2p": 33, "Mn 3d": 29, "La 5d": 23, "La 4f": 9, "the rest": 7}, "states_at_the_fermi_level_per_eV_per_atom_of_its_element": {"La 5d": 0.31, "La 4f": 0.12, "Mn 3d": 0.79, "C 2p": 0.22}}, "ground_state": {"method": "r²SCAN", "program": "our DFT code", "energy_above_hull_meV_per_atom": 66, "magnetic_order": "antiferromagnetic"}, "notes_on_the_results": {"notes": ["Within 1.5 eV of the Fermi level the density of states, per eV and atom and averaged over about 0.1 eV, is highest (0.59) at +0.30 eV. Within 1.5 eV of the Fermi level it is lowest (0.081) at −1.45 eV."]}, "run_times": {"this_property": ["Our DFT code, r²SCAN single point with density of states (14 atoms, 8×8×8 k-mesh, 15×15×15 k-mesh for the density of states, spin-polarised): 4.2 min on 16 vCPUs (Intel Xeon)."]}}